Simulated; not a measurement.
{"formula": "Y6SiP2S3", "space_group": "C2/m", "property": "optical response and colour of a metal", "method": {"name": "r²SCAN", "program": "dft", "known_error": "In our tests on 21 metals, its reflectance near 633 nm missed the measured one by 4 percentage points in the median, but by 19 to 28 in copper, TiN and AuAl₂, and in an earlier test by 38 in VN."}, "notes": ["The spectrum is that of independent particles, without local fields or spin–orbit coupling. The free electrons' damping isn't calculated, but taken as 0.1 eV. The transitions between bands are smeared by 0.1 eV, and their lifetimes, which would smooth peaks and dips, are left out.", "A reflectance is a flat surface's at normal incidence, and the colour is that of its mirror reflection in daylight. They and ε are means over polarisations. The film is free-standing and has that mean ε, and the sunlight is AM1.5G. The sphere is far smaller than the wavelength, and a value for a range is a mean over photon energy.", "The lowest plasmon is taken as the first energy at which ε₁ rises through zero with an ε₂ under 2, or under 5 if that zero is sharp. The strongest peak of energy loss can lie far higher. Over 8 eV ε₁ often grazes zero, so the plasmon can be many eV wide, and another zero could have counted. Its energy hasn't been tested against measurement."], "structure": {"cell": {"a": 17.414, "b": 3.991, "c": 7.991, "beta": 103.23}, "sites": [["Y", "4i", 0.165, 0, 0.0877], ["Y", "4i", 0.1689, 0, 0.5785], ["Y", "4i", 0.4986, 0, 0.7527], ["Si", "2a", 0, 0, 0], ["P", "4i", 0.3326, 0, 0.6651], ["S", "2c", 0, 0, 0.5], ["S", "4i", 0.3323, 0, 0.1679]], "relaxed_in": "r²SCAN", "starting_structure": "a calculated one from the Alexandria database"}, "values": {"unscreened_plasma_energy_of_free_electrons_eV": 4.33, "least_unscreened_plasma_energy_over_polarisations_eV": 4.18, "polarisation_of_plasmon_and_onset": "none, as they are those of the mean ε", "lowest_plasmon_eV": 16.91, "interband_onset_eV": null, "reflectance_percent": {"450 nm": 27, "550 nm": 26, "633 nm": 28, "650 nm": 28}, "permittivity_at_633_nm": {"ε1": 3.9, "ε2": 6.2}, "interband_ε2": {"0.5 eV": 2.9, "0.75 eV": 1.6, "1 eV": 2.1, "1.25 eV": 2.3, "1.5 eV": 3.2, "2 eV": 5.8, "3 eV": 6.4, "5 eV": 6.8}, "colour_CIELAB": {"L*": 58, "a*": 2, "b*": -1, "C*": 2}, "sunlight_absorbed_by_an_opaque_piece_percent": 61, "daylight_through_a_10_nm_film_percent": 57, "width_of_hyperbolic_range_eV": 0.0, "absorption_of_a_small_sphere_in_water_um2_per_um3": {"400 to 700 nm": 15, "700 to 1350 nm": 17}, "mean_interband_ε2_from_800_to_2500_nm": 2.2}, "ground_state": {"method": "r²SCAN", "program": "dft", "energy_above_hull_meV_per_atom": 12, "magnetic_order": "none"}, "notes_on_the_results": {"notes": ["The free electrons' plasma energy is 4.33 eV (4.5 along b, 4.4 at 47° from c and 4.2 at 33° from a). The mean ε₁ first rises through zero at 1.34 eV, but with an ε₂ of 3.3 that is too damped to count as a plasmon. With such a loss a zero counts only if its width is under a fifth of its energy, and this one's width is 0.36 eV. The lowest zero that is sharp, or has little loss, is the plasmon at 16.91 eV.", "Up to 8 eV, the mean ε₂ of the transitions between bands has local peaks of 7.2 at 3.3 eV and 7.5 at 5.8 eV. It is already over 1 at 0.3 eV, the lowest energy that is looked at, so no onset is given. A clear window, in which it stays under 1 just above the plasmon, is looked for only where the plasmon lies under 5 eV.", "At 633 nm, depending on the polarisation, the reflectance runs from 26 to 30%, a contrast of 5 points by the unrounded values.", "Between 0.5 and 5 eV, a small sphere of it in water absorbs with its most prominent peak at 1.16 eV, where its cross-section for each volume is 39 μm² per μm³ and ε is −4.0 + 2.5i for the polarisation that absorbs most. The sphere's plasmon needs ε₁ near −3.5 and a small ε₂.", "From 6.76 eV to 7.47 eV, ε₁ is negative for one polarisation and positive for another, and that is the widest of several such stretches. But to count as hyperbolic it has to be larger in size than ε₂ in both, and no such range is 0.05 eV wide. Within that stretch it comes nearest at 7.18 eV, where ε is −0.94 + 7.0i along b and 0.99 + 7.3i at 38° from c."]}, "run_times": {"this_property": ["r²SCAN single point with independent-particle optics (12 atoms, 240 k-points, 120-point k-mesh for the optics, 157 bands, k·p interpolation between the k-points): 43 s on 16 vCPUs (AMD EPYC)."]}}